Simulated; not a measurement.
{"formula": "AlPO4", "space_group": "P2_1", "property": "piezoelectric response", "method": {"name": "r²SCAN, from the Berry phases and stresses of strained cells, the Born charges and the vibrations at Γ, at 0 K", "program": "dft", "known_error": "In our tests of r²SCAN on three crystals like wurtzite, d₃₃ was 2 to 20% from the measured one, and a soft crystal's coefficients, or those whose electrons' and atoms' parts largely cancel, can be much further off."}, "notes": ["The coefficients are the independent ones of one domain, in Voigt's notation, with x along a and y in the plane of a and b. e is for a held strain, and d for a free crystal. Both change sign in the inverted crystal.", "The remaining notes are on the crystal's structure and ground state.", "A real form can lie above another if it is made at high pressure or temperature. DFT can also misrank two forms, as r²SCAN puts rutile above anatase, and hcp Co above bcc.", "The gap in r²SCAN is typically 20 to 30% too narrow, by our tests."], "caution": "The crystal's structure or ground state is in some doubt; see the notes after the results.", "values": {"largest_longitudinal_e_C_per_m2": 0.13, "largest_longitudinal_d_pC_per_N": 2.6, "largest_shear_d_pC_per_N": 6.9, "size_of_hydrostatic_d_pC_per_N": 1.0, "largest_longitudinal_g_mV_m_per_N": 74.8, "largest_thickness_coupling_k2_percent": 1.0, "largest_shear_thickness_coupling_k2_percent": 2.5, "largest_clamped_film_e31f_C_per_m2": 0.17, "largest_harvesting_figure_GPa": 0.85, "e_C_per_m2": {"e14": -0.1, "e16": -0.04, "e21": -0.08, "e22": 0.13, "e23": -0.09, "e25": 0.06, "e34": -0.11, "e36": -0.01}, "d_pC_per_N": {"d14": -5.2, "d16": -1.3, "d21": -2.4, "d22": 2.4, "d23": -1.0, "d25": 1.4, "d34": -5.9, "d36": 0.2}, "elastic_constants_GPa": {"C11": 44.4, "C12": 10.0, "C13": 11.4, "C22": 52.1, "C23": -7.2, "C33": 38.5, "C44": 18.3, "C55": 24.6, "C66": 24.4, "C15": 9.2, "C25": 18.2, "C35": -5.1, "C46": 2.2}}, "structure": {"cell": {"a": 5.091, "b": 8.316, "c": 4.984, "beta": 119.2}, "sites": [["Al", "2a", 0.1709, 0, 0.4251], ["P", "2a", 0.1738, 0.3741, 0.247], ["O", "2a", -0.0557, 0.3855, 0.9057], ["O", "2a", 0.0805, 0.482, 0.4346], ["O", "2a", 0.1923, 0.2005, 0.3494], ["O", "2a", 0.52, 0.9296, 0.7043]], "relaxed_in": "r²SCAN", "starting_structure": "a measured one from the Crystallography Open Database"}, "ground_state": {"method": "r²SCAN", "program": "dft", "energy_above_hull_meV_per_atom": 10, "magnetic_order": "none"}, "notes_on_the_results": {"notes": ["The longitudinal e is largest in size along b, at +0.13 C/m². Of that, +0.03 comes from the electrons with the atoms held, and +0.10 from the atoms' shifts, to which the vibration at 458 cm⁻¹ (57% O and 34% Al, by kinetic energy) gives +0.37.", "A plate's most nearly longitudinal thickness vibration has a coupling k² of up to 1.0%, with the plate's normal along b. Along it, the static permittivity with the cell held is 3.8, and the stiffness against stretching is 52 GPa. A shear thickness vibration's k² is up to 2.5%, with the normal along (x, y, z) = (0.39, 0.00, 0.92). Its motion is along (x, y, z) = (0.00, 1.00, 0.00), with an e of 0.13 C/m² in size and a stiffness at zero field of 20.8 GPa. The static permittivity along that normal is 3.8.", "In a film that its substrate holds in the plane, the transverse coefficient e₃₁,f, which is the charge on its faces for a stretch in the plane, is up to 0.17 C/m² in size, with the film's normal along (x, y, z) = (0.74, 0.54, 0.40). With that normal, e₃₁,f is +0.17 C/m² for a stretch along (x, y, z) = (−0.32, 0.81, −0.50), against −0.11 for one across that. Of the +0.17, −0.02 comes from the electrons with the atoms held, and +0.19 from the atoms' shifts, to which the vibration at 406 cm⁻¹ (70% O and 30% Al, by kinetic energy) gives +0.17. The harvesting figure e₃₁,f²/ε is up to 0.85 GPa, with the normal along (x, y, z) = (0.74, 0.54, 0.40), where the film's relative permittivity is 3.8.", "In size, the largest longitudinal d is 2.6 pC/N, along (x, y, z) = (0.35, 0.50, 0.79). The largest voltage coefficient g of a plate with electrodes on its faces, which is d over the free crystal's permittivity, both along its normal, is 74.8 mV m/N, along (x, y, z) = (0.33, 0.50, 0.80). The largest shear coefficient of any cut is 6.9 pC/N in size, with the field along (x, y, z) = (0.40, 0.00, 0.92), and the shear in a plane that contains the field. The hydrostatic coefficient, which is the polarisation that an equal pressure on all sides gives, is 1.0 pC/N in size. For a field along the polar axis, in whichever sense gives the larger result, the least of the three principal strain coefficients is −2.4 pC/N.", "The remaining notes are on the crystal's structure and ground state.", "The crystal's relaxation moved far from the starting structure.", "The crystal lies 10 meV per atom above another structure of this formula, a measured one (COD 9010367) in space group P3_121."]}, "run_times": {"this_property": ["r²SCAN DFPT Γ-point phonons, permittivity and Born charges with their ground state (12 atoms, 48 k-points, further k-points of its own for the field's response): 20 s on 16 vCPUs (AMD EPYC).", "r²SCAN single point with Berry-phase polarisation, 9 runs (12 atoms, 75 k-points): 10 to 14 s each on 4 vCPUs (AMD EPYC), summing to 1.7 min.", "Together these used 12 vCPU-minutes."]}}